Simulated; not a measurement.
{"formula": "Sc2FeSi2", "space_group": "C2/m", "property": "altermagnetism and spin splitting", "method": {"name": "r²SCAN", "program": "dft", "known_error": "Its classing of a given order agreed with a second analysis for all 137 antiferromagnets in our tests, so it is as sure as the calculated order and structure."}, "notes": ["In the calculated order, spins are opposed in half of the Fe–Fe pairs at 3.07 Å and in all at 3.99 Å. The real crystal's pattern can be another.", "The remaining notes are on the crystal's structure and ground state.", "r²SCAN can give a metal moments that are too large, or that the real one lacks, and can choose the wrong order."], "caution": "The crystal's structure or ground state is in some doubt; see the notes after the results.", "values": {"is_altermagnet": false, "largest_spin_moment_within_a_sphere_μB": 1.9}, "structure": {"cell": {"a": 9.895, "b": 3.986, "c": 9.471, "beta": 118.22}, "sites": [["Sc", "4i", 0.0028, 0, 0.3282], ["Sc", "4i", 0.1859, 0, 0.1066], ["Fe", "4i", 0.274, 0, 0.633], ["Si", "4i", 0.3557, 0, 0.4348], ["Si", "4i", 0.4893, 0, 0.1219]], "relaxed_in": "r²SCAN", "starting_structure": "a calculated one from the Materials Project"}, "ground_state": {"method": "r²SCAN", "program": "dft", "energy_above_hull_meV_per_atom": 0, "magnetic_order": "antiferromagnetic"}, "notes_on_the_results": {"notes": ["It isn't an altermagnet, since a translation takes one spin's atoms to the other's, which makes the two spins' bands the same at every k-point. None of the orders that were searched is one.", "The remaining notes are on the crystal's structure and ground state.", "In its magnetic order, a distortion shifts atoms by up to 0.03 Å, which is averaged out in the structure that is given."]}}